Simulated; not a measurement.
{"formula": "C12H6N4O2Zn", "space_group": "Pc", "property": "large polarons", "method": {"name": "r²SCAN+rVV10, by Fröhlich's model and Feynman's solution of it, from the band masses, the Born charges and the vibrations at Γ, with the response to a field in r²SCAN", "program": "dft", "known_error": "In our tests on six simple semiconductors and halides, the electrons' coupling lay within 20% of the value that follows from measurements in five (listed by Devreese, arXiv:cond-mat/0004497) and was half of it in CuCl (whose measured phonon we took from memory), and holes, edges of d or f bands and compounds of Pb, Bi or Po weren't tested."}, "notes": ["Masses are in electron masses, at the polar phonons' energy from each band edge, and α is the Fröhlich coupling. The model leaves out short-range forces, which can trap a carrier whatever its α.", "Here k is in the reciprocal vectors of the cell that is given.", "The remaining notes are on the crystal's structure and ground state.", "The gap in r²SCAN+rVV10 is typically 20 to 30% too narrow, by our tests."], "values": {"electron_frohlich_coupling": null, "electron_polaron_binding_meV": null, "electron_polaron_mass_m_e": null, "hole_frohlich_coupling": 1.86, "hole_polaron_binding_meV": 74, "hole_polaron_mass_m_e": 3.2, "mean_longitudinal_polar_phonon_meV": 39}, "structure": {"cell": {"a": 4.766, "b": 10.628, "c": 10.413, "beta": 100.11}, "sites": [["Zn", "2a", -0.0048, 0.1453, -0.0009], ["C", "2a", 0.0223, 0.041, 0.7297], ["C", "2a", 0.0879, 0.7317, 0.2223], ["C", "2a", 0.1439, 0.5015, 0.2208], ["C", "2a", 0.1538, 0.1503, 0.6805], ["C", "2a", 0.2046, 0.3774, 0.6764], ["C", "2a", 0.2509, 0.3965, 0.1707], ["C", "2a", 0.3404, 0.1382, 0.5892], ["C", "2a", 0.3864, 0.6348, 0.0817], ["C", "2a", 0.4247, 0.4079, 0.0743], ["C", "2a", 0.4509, 0.2434, 0.5403], ["C", "2a", 0.4966, 0.475, 0.5332], ["C", "2a", 0.5352, 0.2932, 0.0195], ["O", "2a", 0.398, 0.1908, 0.0115], ["O", "2a", 0.7757, 0.301, 0.9837], ["N", "2a", 0.8126, 0.0776, 0.3524], ["N", "2a", 0.83, 0.1407, 0.2488], ["N", "2a", 0.9311, 0.0364, 0.8442], ["N", "2a", 0.9605, 0.0691, 0.1692], ["H", "2a", 0.0107, 0.4934, 0.2949], ["H", "2a", 0.2059, 0.3041, 0.2061], ["H", "2a", 0.3986, 0.0457, 0.5583], ["H", "2a", 0.5924, 0.233, 0.4701], ["H", "2a", 0.6355, 0.4672, 0.4616], ["H", "2a", 0.9368, 0.2796, 0.788]], "relaxed_in": "r²SCAN+rVV10", "starting_structure": "a measured one from the Crystallography Open Database"}, "ground_state": {"method": "r²SCAN+rVV10", "program": "dft", "energy_above_hull_meV_per_atom": 232, "magnetic_order": "none"}, "notes_on_the_results": {"notes": ["ε∞ is 3.32 and ε₀ is 4.12, and 1/ε∞ − 1/ε₀, as a mean over directions, is 0.0626. The longitudinal polar modes that screen most lie between 14 and 180 meV. One mean stands for them only roughly.", "Electrons, at the zone-boundary point k = (0.5, 0.5, 0): the conductivity mass is 3.6, and α uses ⟨√m⟩² = 3.5. Summed over the polar modes, α is 2.53, and with a mean phonon of 39 meV the length √(ħ/2mω) is 5.3 Å. The polaron is bound by 101 meV, and its mass is 6.6. With the band's anisotropy, the coupling adds to the polaron's mass, to first order, as α = 2.92 would in a round band. By direction and band, the masses run from about 1.9 to 17 or more, so one mass stands for them only roughly. So heavy a carrier, with so short a length, may really be a small polaron, which this model doesn't describe. Many carriers would lie further from the edge than the band was followed, so the conductivity mass and the polaron's mass are rough. The band is no ellipsoid, and by a rough estimate its warping could change the polaron's mass by a tenth to a fifth. None of these numbers for the electrons counts as a value, since in r²SCAN+rVV10 another valley at a point near k = (0, 0.5, 0), or a flat stretch of the band, lies within 0.05 eV of their edge, and the model leaves that out.", "Holes, at the zone-boundary point k = (0.5, 0, 0): the conductivity mass is 2.0, and α uses ⟨√m⟩² = 2.3. Summed over the polar modes, α is 1.86, and with a mean phonon of 39 meV the length √(ħ/2mω) is 6.6 Å. The polaron is bound by 74.0 meV, and its mass is 3.2. With the band's anisotropy, the coupling adds to the polaron's mass, to first order, as α = 2.38 would in a round band. By direction and band, the masses run from about 1.0 to 15 or more, so one mass stands for them only roughly. At the zone-boundary point k = (0.5, 0.5, 0) the valence bands are within 0.03 eV of this edge, which a parabola with that conductivity mass wouldn't be, so the holes' values are rough.", "Each band within 0.12 eV of an edge is calculated out to 0.4 Å⁻¹ from it, and interpolated smoothly between the calculated directions. The conductivity mass is from the carriers' mean squared speed in those bands, by Boltzmann's weights. Their kT is set to two fifths of the phonons' energy, so that a parabolic band's current would be carried at that energy.", "For the coupling and the range of masses, a band is taken as a parabola in each direction, which understates α and the polaron's mass where it flattens further out. Where it doesn't reach the phonons' energy, the parabola is fitted where it comes nearest to that, and is rough. In the coupling, a split-off band counts by its Boltzmann factor at 300 K, or is left out if it's over 0.04 eV away and flat in some direction. A polaron's mass is the conductivity mass times the factor that Feynman's whole solution gives for the ellipsoid that best fits its band."]}, "run_times": {"this_property": ["r²SCAN+rVV10 finite-difference Γ-point phonons with their ground state (50 atoms, 45 k-points): 38 min on 16 vCPUs (Intel Xeon).", "r²SCAN DFPT permittivity and Born charges with their ground state (50 atoms, 45 k-points, further k-points of its own for the field's response): 61 s on 16 vCPUs (Intel Xeon).", "r²SCAN+rVV10 single point with band energies, 4 runs (50 atoms, 20 k-points): from 8 s (bands at 14 k-points) to 90 s (bands at 105 k-points) on 16 vCPUs, summing to 3.7 min.", "Together these used 11 vCPU-hours."]}}